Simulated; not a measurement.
{"formula": "Hf2AuAl3", "space_group": "R-3m", "property": "relaxed structure and formation energy", "method": {"name": "r²SCAN", "program": "our DFT code", "known_error": "On alloys and other crystals with few anions or none in our tests, it missed measured formation enthalpies by 0.05 eV per atom and volumes by 1.5% on average. Its competing phases and elements may have used any of our builds. Put on one zero, their energies agreed within 0.13 meV per atom in nine of ten, but about one magnetic run in fifty ended in another state."}, "notes": ["A learned potential took the relaxation's first steps, and DFT finished it. No distortion of lower symmetry was looked for, except any that an order of spins or orbitals brings, so the crystal may be unstable against one.", "The values with spin–orbit coupling rest on a further run, with no atom moved and the spins started along c. All the others leave it out. In our tests on six compounds, our DFT code and VASP differed by 0.01 eV per atom on average in the coupling's effect on the formation energy.", "The hull is built from a list of measured and predicted phases of these elements, in the same method. Most of those were relaxed by a learned potential and then loosely by DFT, which in a few left the potential's cell as it was.", "In our tests the cohesive energies of 22 transition metals missed by 0.4 eV per atom on average, and a compound carries its elements' errors in proportion.", "The states at the Fermi level are averaged over about 0.1 eV.", "The formation energy is relative to hcp Hf, fcc Au and fcc Al.", "Our list of phases has no other structure of this formula, so none was compared.", "The relaxed crystal is itself among the listed phases, one from the Materials Project."], "caution": "Some of these results are doubtful; see the notes after them.", "values": {"formation_energy_eV_per_atom": -0.591, "energy_above_hull_meV_per_atom": 0, "cohesive_energy_eV_per_atom": 5.08, "band_gap_eV": 0.0, "states_at_fermi_level_per_eV_per_atom": 0.44, "unenhanced_sommerfeld_coefficient_mJ_per_K2_per_mol_of_atoms": 1.04, "density_g_per_cm3": 10.19, "volume_Å3_per_atom": 17.24, "magnetic_order": "ferromagnetic", "kind_of_order_is_decided_in_this_method": true, "net_moment_μB_per_formula_unit": 0.65, "formation_energy_with_spin_orbit_eV_per_atom": -0.61, "band_gap_with_spin_orbit_eV": 0.0, "states_at_fermi_level_with_spin_orbit_per_eV_per_atom": 0.44, "dimensions_of_bonding": 3, "is_polar": false, "nearest_neighbours_Å": {"Au–Al": 2.62, "Hf–Al": 3.08}, "neighbours": {"Hf": "9 Al at 3.08 Å, 3 Au at 3.11 Å and 4 Hf (1 at 3.14 and 3 at 3.26 Å)", "Au": "6 Al at 2.62 Å and 6 Hf at 3.11 Å [icosahedron]", "Al": "2 Au at 2.62 Å, 4 Al at 2.65 Å and 6 Hf at 3.08 Å [icosahedron]"}, "lowest_mixture_of_other_formulas": [{"formula": "HfAl2", "space_group": "P6_3/mmc", "share_of_atoms": 0.5, "formation_energy_eV_per_atom": -0.512, "structure_is_from": "the Materials Project"}, {"formula": "HfAuAl", "space_group": "P-62m", "share_of_atoms": 0.5, "formation_energy_eV_per_atom": -0.626, "structure_is_from": "our own calculations"}], "energy_above_that_mixture_meV_per_atom": -22}, "structure": {"cell": {"a": 5.302, "c": 12.744}, "sites": [["Hf", "6c", 0, 0, 0.3768], ["Au", "3a", 0, 0, 0], ["Al", "9d", 0.5, 0, 0.5]], "relaxed_in": "r²SCAN", "before_relaxation": {"source": "a calculated one from the Materials Project", "space_group": "R-3m", "cell": {"a": 5.294, "c": 12.732}, "sites": [["Hf", "6c", 0, 0, 0.3768], ["Au", "3a", 0, 0, 0], ["Al", "9d", 0.5, 0, 0.5]]}}, "notes_on_the_results": {"notes": ["DFT often gives a metal weak moments that the real one lacks, so this one's may not be real."]}, "run_times": {"relaxation_and_ground_state": ["The learned potential PET-MAD, first guess at the structure, which DFT may not use (6 atoms): 9 s on 4 vCPUs (Intel Xeon).", "Our DFT code, r²SCAN single point, 9 runs: from 6 s (6 atoms, 7×7×7 k-mesh, light settings) to 29 s (12 atoms, 200 k-points, spin-polarised, light settings) on 4 vCPUs (AMD EPYC), summing to 2.3 min.", "Our DFT code, r²SCAN single point, 6 runs (spin-polarised): from 10 s (12 atoms, 200 k-points, light settings) to 82 s (24 atoms, 108 k-points, light settings) on 16 vCPUs (AMD EPYC), summing to 3.3 min.", "Our DFT code, r²SCAN relaxation, 2 runs (spin-polarised): 10 s (6 atoms, 7×7×7 k-mesh, 5 steps) and 77 s (12 atoms, 512 k-points, 4 steps) on 16 vCPUs (AMD EPYC).", "Our DFT code, r²SCAN single point with band energies (6 atoms, 1,024 k-points, bands at 247 k-points, spin-polarised): 17 s on 16 vCPUs (AMD EPYC).", "Our DFT code, r²SCAN single point with density of states (6 atoms, 6×6×6 k-mesh, 12×12×12 k-mesh for the density of states, spin-polarised): 9 s on 16 vCPUs (AMD EPYC).", "Our DFT code, r²SCAN+SOC single point with density of states (6 atoms, 6×6×6 k-mesh, 12×12×12 k-mesh for the density of states): 21 s on 16 vCPUs (AMD EPYC).", "Together these used 98 vCPU-minutes."]}}